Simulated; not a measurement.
{"material": "In(101) on W₅Si₃(101) (W₅Si₃ structure)", "family": "metal films on silicides and a germanide", "design": {"metal": "In(101)", "substrate": "W5Si3(101)"}, "interface": "In(101) on W₅Si₃(101) (W₅Si₃ structure)", "metal_structure": "body-centred tetragonal", "model": "A clean film on a clean face, at 0 K. It is strained to a common cell with at least six of its atoms to a layer, and never to a smaller one or a multiple of that, even where the two lattices match, so it usually meets the face at many different sites. The work of adhesion is the work to part them, or twice the metal's surface energy if that is less. The contact angle follows from it by the Young–Dupré equation.", "method": "r²SCAN+rVV10 with PAW at 450 eV, in the DFT code. The learned potential PET-MAD searched for the face's reconstruction and the film's placing, and DFT relaxed the lowest that it found, with the ceramic's lower half held and the film's outer layers rigid. There is no dipole correction. Each material's crystal and surface energy, and an insulator's band edges, were calculated once beforehand, and aren't among this design's timed runs.", "check_against_measurements": {"summary": "No measurement of wetting was found for these crystals, so the values are unchecked. On insulating oxides and halides, the same method's changes were 0.73 J/m² off, against 0.84 for predicting none.", "properties": {}}, "known_limit": "The work to part is the strained film's, while the metal's surface energy is the unstrained one. The contact angle, the cap on the work of adhesion and any interface energy therefore mix the two, and may be biased where the strain changes the film's area by over 5%, as it does in this cell. The size of that bias wasn't calculated.", "work_of_adhesion_J_per_m2": 1.03, "work_to_part_J_per_m2": 2.26, "work_to_part_before_sides_relax_J_per_m2": 2.63, "work_to_part_by_PET_MAD_J_per_m2": 1.92, "given_back_as_sides_relax_J_per_m2": {"film": 0.12, "ceramic": 0.24}, "contact_angle_degrees": 0, "metal_surface_energy_J_per_m2": 0.52, "ceramic_surface_energy_mean_of_both_faces_J_per_m2": 2.68, "first_layer_above_highest_ceramic_atom_angstrom": 1.98, "first_layer_to_nearest_ceramic_atom": {"In–W": {"least_angstrom": 2.81, "mean_angstrom": 2.99, "film_atoms": 12, "film_atoms_near_the_least": 11, "near_means_within_angstrom": 0.35}, "In–Si": {"least_angstrom": 2.78, "mean_angstrom": 3.13, "film_atoms": 12, "film_atoms_near_the_least": 8, "near_means_within_angstrom": 0.35}}, "in_the_top_angstrom_of_a_cell_of_the_bare_face": "4 W and 3 Si", "area_angstrom2": 103.6, "film_principal_strains": [-0.0252, -0.0675], "angle_as_laid_between_film_shortest_in_plane_bond_and_face_shortest_repeat_degrees": 11.0, "k_mesh": [3, 3, 1], "crystals": ["W₅Si₃ is indexed in I4/mcm, with a = 9.601 Å, c = 4.930 Å, as DFT relaxed it. It started from the Materials Project's entry mp-31219, which PET-MAD relaxed first."], "structure_relaxed_by_PET_MAD": {"cell_angstrom": [[6.381, 7.173, 0.0], [-8.064, 7.173, 0.0], [0.0, 0.0, 29.384]], "elements": ["W", "W", "Si", "Si", "W", "W", "Si", "Si", "W", "W", "W", "W", "Si", "Si", "W", "W", "W", "W", "Si", "Si", "W", "W", "Si", "Si", "W", "W", "W", "W", "Si", "Si", "W", "W", "W", "W", "Si", "Si", "W", "W", "Si", "Si", "W", "W", "W", "W", "Si", "Si", "W", "W", "W", "W", "Si", "Si", "W", "W", "Si", "Si", "W", "W", "W", "W", "Si", "Si", "W", "W", "In", "In", "In", "In", "In", "In", "In", "In", "In", "In", "In", "In", "In", "In", "In", "In", "In", "In", "In", "In", "In", "In", "In", "In", "In", "In", "In", "In", "In", "In", "In", "In", "In", "In", "In", "In", "In", "In", "In", "In", "In", "In", "In", "In", "In", "In", "In", "In"], "positions_angstrom": [[-4.353, 7.464, 5.5], [2.869, 7.464, 5.5], [0.559, 3.776, 5.663], [-0.282, 10.949, 5.663], [-1.621, 8.694, 5.99], [-0.779, 1.521, 5.99], [-3.872, 9.923, 5.598], [-3.03, 2.75, 5.598], [0.414, 6.308, 5.789], [-6.808, 6.308, 5.789], [2.89, 4.861, 6.21], [-4.333, 4.861, 6.21], [5.059, 6.233, 5.819], [-2.164, 6.233, 5.819], [-6.141, 9.03, 6.641], [1.081, 9.03, 6.641], [-2.36, 11.345, 7.206], [-1.519, 4.172, 7.206], [1.93, 6.823, 7.795], [-5.292, 6.823, 7.795], [-3.269, 8.324, 7.948], [3.953, 8.324, 7.948], [-4.627, 10.507, 8.071], [2.595, 10.507, 8.071], [-0.639, 6.922, 8.001], [-1.481, 14.095, 8.001], [1.049, 4.452, 8.242], [0.208, 11.625, 8.242], [-0.186, 2.312, 8.461], [-1.028, 9.485, 8.461], [3.961, 5.775, 8.833], [-3.261, 5.775, 8.833], [-6.006, 8.841, 9.477], [1.221, 8.851, 9.464], [-1.872, 12.329, 9.89], [-1.034, 5.128, 9.87], [-3.127, 10.145, 10.084], [-2.31, 2.959, 10.111], [2.594, 4.093, 10.248], [-4.617, 4.122, 10.267], [-1.475, 7.662, 10.255], [-0.643, 0.511, 10.3], [1.229, 6.275, 10.326], [-6.008, 6.295, 10.363], [-3.998, 7.814, 10.643], [3.219, 7.808, 10.644], [0.274, 3.296, 10.996], [-0.551, 10.49, 10.976], [4.077, 5.6, 11.645], [-3.154, 5.648, 11.689], [1.093, 1.14, 12.062], [0.275, 8.324, 11.965], [-4.898, 9.777, 12.224], [2.303, 9.823, 12.271], [1.785, 4.687, 12.578], [0.897, 11.956, 12.566], [-2.276, 8.397, 12.569], [4.832, 8.377, 12.646], [-0.43, 5.931, 12.437], [-1.354, 13.086, 12.513], [-2.539, 10.87, 12.562], [-1.726, 3.728, 12.583], [-4.879, 7.258, 13.077], [2.245, 7.151, 12.978], [-3.185, 9.297, 15.095], [-3.779, 12.909, 14.53], [-7.167, 13.012, 15.23], [-0.045, 8.73, 14.702], [-0.937, 11.746, 15.169], [-1.392, 14.837, 14.869], [-4.835, 15.649, 15.265], [2.178, 11.142, 15.019], [1.297, 13.888, 15.833], [-5.922, 10.083, 14.993], [-2.515, 17.624, 15.264], [-2.266, 6.333, 14.647], [-3.888, 12.497, 17.496], [-4.844, 15.382, 18.186], [0.139, 8.85, 17.916], [-0.82, 11.964, 18.154], [-1.733, 14.909, 17.958], [-2.798, 17.851, 18.196], [2.2, 11.261, 18.136], [1.432, 14.574, 18.469], [0.372, 17.377, 18.076], [-6.997, 13.062, 18.151], [4.372, 13.645, 17.748], [-2.851, 9.606, 18.072], [-6.065, 10.021, 21.185], [-7.018, 13.01, 21.185], [-2.034, 6.434, 21.185], [-2.986, 9.423, 21.185], [-3.938, 12.412, 21.185], [-4.891, 15.401, 21.185], [0.094, 8.826, 21.185], [-0.859, 11.814, 21.185], [-1.811, 14.803, 21.185], [-2.764, 17.792, 21.185], [2.22, 11.216, 21.185], [1.268, 14.205, 21.185], [-4.292, 10.793, 23.884], [-5.244, 13.782, 23.884], [-8.324, 14.38, 23.884], [-1.212, 10.195, 23.884], [-2.165, 13.184, 23.884], [-3.117, 16.173, 23.884], [-6.197, 16.771, 23.884], [0.915, 12.586, 23.884], [-0.038, 15.575, 23.884], [-7.371, 11.391, 23.884], [-4.07, 19.162, 23.884], [-3.339, 7.804, 23.884]]}, "structure_relaxed_by_DFT": {"cell_angstrom": [[6.381, 7.173, 0.0], [-8.064, 7.173, 0.0], [0.0, 0.0, 29.384]], "elements": ["W", "W", "Si", "Si", "W", "W", "Si", "Si", "W", "W", "W", "W", "Si", "Si", "W", "W", "W", "W", "Si", "Si", "W", "W", "Si", "Si", "W", "W", "W", "W", "Si", "Si", "W", "W", "W", "W", "Si", "Si", "W", "W", "Si", "Si", "W", "W", "W", "W", "Si", "Si", "W", "W", "W", "W", "Si", "Si", "W", "W", "Si", "Si", "W", "W", "W", "W", "Si", "Si", "W", "W", "In", "In", "In", "In", "In", "In", "In", "In", "In", "In", "In", "In", "In", "In", "In", "In", "In", "In", "In", "In", "In", "In", "In", "In", "In", "In", "In", "In", "In", "In", "In", "In", "In", "In", "In", "In", "In", "In", "In", "In", "In", "In", "In", "In", "In", "In", "In", "In"], "positions_angstrom": [[-4.353, 7.464, 5.5], [2.869, 7.464, 5.5], [0.559, 3.776, 5.663], [-0.282, 10.949, 5.663], [-1.621, 8.694, 5.99], [-0.779, 1.521, 5.99], [-3.872, 9.923, 5.598], [-3.03, 2.75, 5.598], [0.414, 6.308, 5.789], [-6.808, 6.308, 5.789], [2.89, 4.861, 6.21], [-4.333, 4.861, 6.21], [5.059, 6.233, 5.819], [-2.164, 6.233, 5.819], [-6.141, 9.03, 6.641], [1.081, 9.03, 6.641], [-2.36, 11.345, 7.206], [-1.519, 4.172, 7.206], [1.93, 6.823, 7.795], [-5.292, 6.823, 7.795], [-3.269, 8.324, 7.948], [3.953, 8.324, 7.948], [-4.627, 10.507, 8.071], [2.595, 10.507, 8.071], [-0.639, 6.922, 8.001], [-1.481, 14.095, 8.001], [1.049, 4.452, 8.242], [0.208, 11.625, 8.242], [-0.186, 2.312, 8.461], [-1.028, 9.485, 8.461], [3.961, 5.775, 8.833], [-3.261, 5.775, 8.833], [-6.01, 8.849, 9.486], [1.222, 8.848, 9.479], [-1.854, 12.338, 9.877], [-1.012, 5.15, 9.851], [-3.102, 10.176, 10.089], [-2.278, 3.004, 10.11], [2.597, 4.115, 10.265], [-4.621, 4.142, 10.272], [-1.455, 7.678, 10.297], [-0.623, 0.524, 10.32], [1.261, 6.319, 10.336], [-5.982, 6.326, 10.373], [-3.99, 7.846, 10.644], [3.238, 7.844, 10.629], [0.296, 3.332, 11.046], [-0.534, 10.501, 10.994], [4.092, 5.619, 11.651], [-3.141, 5.664, 11.687], [1.109, 1.156, 12.081], [0.262, 8.338, 12.076], [-4.883, 9.789, 12.231], [2.312, 9.832, 12.242], [1.832, 4.689, 12.623], [0.927, 11.94, 12.594], [-2.272, 8.412, 12.582], [4.861, 8.387, 12.64], [-0.422, 5.887, 12.382], [-1.325, 13.092, 12.469], [-2.538, 10.891, 12.615], [-1.738, 3.718, 12.619], [-4.907, 7.229, 13.081], [2.28, 7.146, 12.962], [-3.324, 9.279, 15.073], [-3.732, 13.01, 14.591], [-7.198, 13.072, 15.185], [-0.172, 8.758, 14.837], [-1.0, 11.736, 15.154], [-1.371, 14.925, 14.819], [-4.904, 15.706, 15.249], [2.143, 11.203, 15.022], [1.168, 13.888, 15.867], [-5.984, 10.219, 15.05], [-2.612, 17.707, 15.258], [-2.303, 6.331, 14.609], [-3.836, 12.571, 17.576], [-4.832, 15.414, 18.165], [0.178, 8.899, 17.998], [-0.738, 12.032, 18.177], [-1.644, 14.948, 17.933], [-2.758, 17.849, 18.235], [2.251, 11.292, 18.182], [1.674, 14.689, 18.482], [0.42, 17.429, 18.122], [-7.007, 13.101, 18.146], [4.441, 13.662, 17.588], [-2.75, 9.703, 18.001], [-6.05, 10.02, 21.18], [-7.003, 13.009, 21.18], [-2.018, 6.434, 21.18], [-2.971, 9.423, 21.18], [-3.923, 12.412, 21.18], [-4.876, 15.4, 21.18], [0.109, 8.825, 21.18], [-0.844, 11.814, 21.18], [-1.796, 14.803, 21.18], [-2.749, 17.792, 21.18], [2.236, 11.216, 21.18], [1.283, 14.205, 21.18], [-4.277, 10.792, 23.879], [-5.229, 13.781, 23.879], [-8.309, 14.379, 23.879], [-1.197, 10.195, 23.879], [-2.15, 13.184, 23.879], [-3.102, 16.172, 23.879], [-6.182, 16.77, 23.879], [0.93, 12.586, 23.879], [-0.023, 15.575, 23.879], [-7.356, 11.39, 23.879], [-4.055, 19.161, 23.879], [-3.324, 7.804, 23.879]]}, "work_of_adhesion_is_capped": "The calculated work to part is larger than the metal's own work of cohesion, so the work of adhesion is the latter. The work to part is the interface's, and a margin of under about 0.1 J/m² doesn't settle which would break first.", "notes_on_the_results": {"warnings": ["The ceramic's top, from which the height is taken, is at its highest W, and 0.26 Å above the bare face's. Of the atoms in its outer 1 Å, 6 of 8 W have risen by 0.10 to 0.26 Å and 4 of 6 Si have sunk by 0.11 to 0.52 Å. The rest have kept their heights within 0.1 Å.", "In every placing that PET-MAD tried, some atom left its layer, so this interface is not abrupt."]}, "run_times": ["search of a film's placings with PET-MAD (112 atoms): 82 s on 16 vCPUs (AMD EPYC).", "r²SCAN+rVV10 relaxation of a slab, 5 runs (48 to 112 atoms): 37 to 726 s each on 16 vCPUs (AMD EPYC)."]}